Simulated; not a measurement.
{"formula": "Cu2ZnTeO6", "space_group": "C2/c", "property": "orbital make-up of the electronic states", "method": {"name": "r²SCAN+U (U = 3 eV on Cu), with Löwdin's projections of the states", "program": "our DFT code", "known_error": "In our tests on eleven compounds of Cr to Ni, VASP's U, which acts on other orbitals than our DFT code's, gave the d states 1 to 9 points more of the valence edge, in one made the lowest empty state another band's, and moved the d states' centre up by up to 0.4 eV and the anion's p down by up to 0.6 in the five where those were compared, while another choice of orbitals often changes a share by 10 to 60% of itself."}, "notes": ["Our DFT code projects the states on free atoms' orbitals, made orthogonal by Löwdin's method, and our own script averages over energy, so counts and shares are approximate.", "A shell's centre is the mean energy of the middle 80% of its filled states, over all its element's atoms, and its marks are the means around their 10% and 90% points. Its count includes its share of the bonds, so a formally empty shell has one too.", "What a shell has below the lowest energy that is counted, as in the 2s bands of N, O and F, is left out, so its count can be short.", "In our tests against measurement (in arXiv:1505.05245 and arXiv:2007.11150), r²SCAN put the d states of Zn and Cd 1.6 to 3.2 eV too high.", "Energies are from the valence-band top, and states are counted down to −12 eV, or −17 for Zn 3d and Te 5s. A shell may have gaps between its marks, so its centre is a mean and needn't be a level. Weight in a distant band can pull a mark far out, and the centre too.", "The U lowers the filled states of the shell that it acts on and raises the empty ones, so these figures depend on its size.", "The shares of the highest filled and the lowest empty state are means over any states that are degenerate with them. Those within 0.3 eV can differ, since a flatter band nearby can outweigh that state.", "The rest of the states lies in shells that aren't named, such as most elements' outer s, or in no orbital, as between the atoms. At the lowest empty state it is so large that the named shells are a poor description. Most metals' empty p shells aren't projected on, so their neighbours' counts and shares take in part of that weight.", "These states are calculated without spin–orbit coupling, which would split Te 5p.", "The remaining notes are on the crystal's structure and ground state.", "In our tests on ten oxides and oxychlorides of divalent Cu, the gap in r²SCAN with a U missed measured ones by 0.4 eV on average, and was from 1.0 too narrow to 0.4 too wide.", "r²SCAN+U can choose the wrong magnetic order, or give one to a crystal that really has none."], "caution": "The crystal's structure or ground state is in some doubt; see the notes after the results.", "structure": {"cell": {"a": 9.777, "b": 7.596, "c": 7.013, "beta": 105.1}, "sites": [["Cu", "8f", 0.1711, -0.008, 0.0693], ["Zn", "4e", 0, 0.347, 0.25], ["Te", "4e", 0, 0.7415, 0.25], ["O", "8f", -0.0207, 0.2058, 0.0156], ["O", "8f", 0.131, 0.449, 0.8188], ["O", "8f", 0.1539, 0.0901, 0.8164]], "relaxed_in": "r²SCAN+U (U = 3 eV on Cu)", "starting_structure": "a calculated one from the Alexandria database"}, "values": {"filled_shells": {"Cu 3d": {"electrons_per_atom": 9.2, "centre_eV": -3.28, "lower_mark_eV": -5.4, "upper_mark_eV": -1.3}, "Zn 3d": {"electrons_per_atom": 9.9, "centre_eV": -4.61, "lower_mark_eV": -5.7, "upper_mark_eV": -2.4}, "Te 5s": {"electrons_per_atom": 0.7, "centre_eV": -10.01, "lower_mark_eV": -10.3, "upper_mark_eV": -6.9}, "Te 5p": {"electrons_per_atom": 1.2, "centre_eV": -5.77, "lower_mark_eV": -6.9, "upper_mark_eV": -2.6}, "O 2p": {"electrons_per_atom": 5.1, "centre_eV": -3.06, "lower_mark_eV": -6.4, "upper_mark_eV": -0.7}}, "shares_within_0.3_eV_of_the_valence_band_top_percent": {"O 2p": 73, "Cu 3d": 19, "Zn 3d": 4, "the rest": 3}, "shares_within_0.3_eV_of_the_conduction_band_bottom_percent": {"Cu 3d": 61, "O 2p": 26, "Te 5s": 2, "Te 5p": 1, "the rest": 10}, "shares_of_the_highest_filled_state_percent": {"O 2p": 77, "Cu 3d": 16, "Zn 3d": 4, "the rest": 2}, "shares_of_the_lowest_empty_state_percent": {"O 2p": 21, "Te 5s": 13, "Cu 3d": 11, "the rest": 54}}, "ground_state": {"method": "r²SCAN+U", "program": "our DFT code", "energy_above_hull_meV_per_atom": 48, "magnetic_order": "antiferromagnetic"}, "notes_on_the_results": {"notes": ["The remaining notes are on the crystal's structure and ground state.", "The crystal's relaxation moved far from the starting structure.", "The electrons with a U may settle in several states, and this is the lowest that a search found in this cell."]}, "run_times": {"this_property": ["Our DFT code, r²SCAN+U single point with density of states (20 atoms, 100 k-points, 800-point k-mesh for the density of states, spin-polarised): 5.1 min on 16 vCPUs (AMD EPYC)."]}}